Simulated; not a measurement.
{"formula": "FeNi", "space_group": "C2/m", "property": "plasma frequency and Fermi velocity", "method": {"name": "r²SCAN", "program": "The DFT code and BoltzTraP2 26.3.1", "known_error": "In our tests on 28 metals, its plasma frequencies missed the measured ones by 13% in the median and were mostly too high, most of all in the magnets Fe and FeSn, at 1.7 and 2.6 times the measured."}, "notes": ["BoltzTraP2 interpolated the bands from 1236 irreducible k-points. The sums over the Fermi surface are at 300 K, without spin–orbit coupling. The plasma frequency is Drude's, unscreened. All electrons are taken to have one mean free path λ, which isn't calculated. Correlations that make electrons heavier are left out.", "These are the figures of the magnetic order that is given, and can change much with that order.", "The remaining notes are on the crystal's structure and ground state.", "r²SCAN puts the magnetic metals Cr, Fe and Co too low in energy beside many of their compounds, so one that has been made can seem unstable, most of all where that element is among its competing phases.", "r²SCAN can give a metal moments that are too large, or that the real one lacks, and can choose the wrong order."], "caution": "The crystal's structure or ground state is in some doubt; see the notes after the results.", "structure": {"cell": {"a": 4.221, "b": 2.603, "c": 8.366, "beta": 102.53}, "sites": [["Fe", "4i", 0.2053, 0, 0.3712], ["Ni", "4i", 0.2748, 0, 0.876]], "relaxed_in": "r²SCAN", "starting_structure": "a calculated one from the Alexandria database"}, "values": {"plasma_frequency_eV": 6.66, "rms_fermi_velocity_1e5_m_per_s": 5.56, "resistivity_times_mean_free_path_1e-16_ohm_m2": 7.38, "lowest_plasma_frequency_eV": 5.55, "highest_plasma_frequency_eV": 7.24, "resistivity_times_mean_free_path_along_best_axis_1e-16_ohm_m2": 5.7, "resistivity_times_mean_free_path_along_worst_axis_1e-16_ohm_m2": 14.4, "spin_polarisation_of_current_percent": 50}, "ground_state": {"method": "r²SCAN", "program": "dft", "energy_above_hull_meV_per_atom": 91, "magnetic_order": "ferromagnetic"}, "notes_on_the_results": {"notes": ["The plasma frequency is 7.24 eV along a, 7.05 along b and 5.55 normal to the ab plane, with a root mean square of 6.66.", "The resistivity times λ is 5.70 × 10⁻¹⁶ Ω m² along a, 6.19 along b and 14.4 normal to the ab plane, with a harmonic mean of 7.38.", "The mean plasma frequency is 5.76 eV for the majority spin and 3.34 eV for the minority spin, which add in squares. In these sums the two spins have 0.14 and 0.48 states per eV and atom, with root-mean-square velocities of 10.1 and 3.17 × 10⁵ m/s. With one relaxation time, the current's spin polarisation is 50%, in favour of the majority spin.", "The remaining notes are on the crystal's structure and ground state.", "The crystal lies 91 meV per atom above another structure of this formula, a measured one (COD 9010017) in space group P4/mmm."]}, "run_times": {"this_property": ["r²SCAN single point with band energies, 4 runs (4 atoms, 5,103 k-points, spin-polarised): from 22 s (bands at 618 k-points) to 39 s (bands at 320 k-points) on 16 vCPUs (Intel Xeon), summing to 2.0 min.", "BoltzTraP2, band interpolation and Boltzmann transport, 2 runs (4 atoms, 11 bands): 17 s (480 irreducible k-points) and 20 s (1,236 irreducible k-points) on 4 vCPUs (AMD EPYC).", "Together these used 34 vCPU-minutes."]}}